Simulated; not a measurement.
{"film": "Rh", "face": "Rh(111)", "precursor": "Rh(acac)(CO)2", "co_reactants": ["Zn(C2H5)2"], "abbreviations": {"Hacac": "acetylacetone (enol), C5H8O2", "acac": "acetylacetonate, C5H7O2"}, "about": "A calculated cycle of thermal atomic layer deposition (ALD), in growth on one face of the film itself, so it says nothing of nucleation on another material. Its values are calculated, and use a measurement only where they say so. The precursor and the process may never have been tried, and volatility wasn't calculated. * marks an adsorbed species, (g) a gas and (s) a solid. Formulas show which atoms are joined, and no multiple bonds.", "caveat": "In rev-vdW-DF2's tests of this slab with Cl, CO and an adatom, a finer k-mesh than the energies' moved an energy of adsorption by up to 0.01 eV (0.6%), a wider cell (where the site was the same) by 0.04 eV (2.1%), and more held layers by 0.06 eV (3.0%), where the percentages are of those energies' mean size. The clean slab has no moment in rev-vdW-DF2, but r²SCAN+rVV10 has a magnetic state that is 3 meV an atom lower, which isn't used.", "series": ["Thermal ALD on Rh(111) with Zn(C2H5)2, in which the metal's precursor changes", "Thermal ALD on Rh(111) from Rh(acac)(CO)2, in which the co-reactant changes", "Thermal ALD from Rh(acac)(CO)2 and Zn(C2H5)2, in which the film or its face changes"], "conditions": "Rh(acac)(CO)2 at 10 Pa for 2 s, then Zn(C2H5)2 at 100 Pa for 10 s, each followed by 5 s in vacuum.", "method": {"slab": "The slab was cut from the crystal at rev-vdW-DF2's lattice (a = 3.811 Å), and is 6.6 Å thick, with its lowest 50% of atoms held.", "dft": "Plane-wave PAW DFT in our DFT code. Each adsorbed fragment and each step was calculated alone on a slab about 11 to 14 Å wide. Learned potentials proposed poses and paths, and rev-vdW-DF2 gave the structures and the adsorbates' harmonic vibrations. r²SCAN+rVV10, optB88-vdW and RPBE are single points on those. optB88-vdW is close kin to rev-vdW-DF2, so their agreement shows little. RPBE has no dispersion, and can leave a molecule unbound on those structures, which acts as a false barrier to its landing, so its kinetics means little for bulky precursors.", "network": "The steps were listed by rule: the loss of each ligand, the scissions of small fragments, chosen transfers of H and of ligands, and the ways to volatile products. A step outside that list may be faster. A metal complex or silane that any of our cycles doses is taken only in the pose in which it lands, even where a step makes it on the face. Some have a form that is lower by 0.2 to about 2 eV, so such a step can be far too slow. A larger ligand breaks down only by the one or two routes that a rough search with the learned potential PET-MAD found easiest, and takes H in one order. That choice matters: for one Ru precursor, adding other cycles' carbon fragments cut the growth 7 to 600 times, and the precursor's own deposition thousands of times. The co-reactant by itself runs on all this cycle's steps, which depend on the precursor's ligands, so its own deposit, and whether growth counts as self-limited, can differ greatly between cycles on one face.", "rates": "Harmonic transition-state theory, on the adsorbates' own modes less a saddle's lowest, with those under 50 cm⁻¹ raised to that, and ideal gases with their full entropy. There's no tunnelling, and equivalent paths count once. Diffusion and a molecule's landing in its adsorbed state are assumed to have no barrier. An atom joins or leaves a solid, with no barrier, as a bare adatom. On a flat face a lone one usually lies well above the solid, so the last ligand may leave more easily at a real step or island. A metal atom can also do so with one of the face's O, as at a kink, and in a further run with one halogen. Either can give etching, which may or may not be real. Where DFT's layers of a compound film's own elements, or of Al or Zn, gather into islands, atoms also pass straight between those and the solids, which can speed etching as well as growth, though a step's values are a lone adatom's. Other atoms first have to leave theirs.", "simulation": "Our own mean-field rate equations, with 15 sites a nm² and nothing fitted to measurements, ran from the clean face for up to 100 cycles. Residues can go on building up for thousands, so even a growth that isn't marked as still changing may later fall, or stop. By-products never return, one with a metal, Si or B but no C or H leaves no faster than its vapour pressure in that functional allows (where it isn't also a reactant, and the calculated solids and 100 Pa of O2 can make it up; RPBE's is often many powers of ten above the others', and can give false etching), and the face keeps its structure. In a cycle, residues stay on top and block the face, and a solid that their chemical potentials favour is only noted. The precursor was also run by itself, on the steps that all its cycles on this face share, and once more with its metal's carbides, nitrides, oxides and phosphides free to grow and one atomic layer of the film within reach. Any carbon of its own can also become graphite, with no barrier, in a third such run, and in no other. In those three its own O, and its N except on a nitride, are crowded as its other fragments are. No other solid has a surface of its own, so the model can miss the growth of an oxide that ends a real window. The cycles ended sooner only where they repeated exactly, or were very slow to integrate. Any others are marked as still changing if their deposit varied by over 5% plus 0.005 atoms a nm² in the last 30, unless they swing. A swing's mean can depend on the time steps. Bare foreign adatoms that are under 1e-20 a site name no solid, unless the face also holds islands of them, or bare carbon chains.", "crowding": "A fragment's binding weakens as in DFT's layers of it, or of one with the same two or more atoms other than H, and steeply beyond the densest, which a small cell can make too sharp for a large ligand. Any other, and NH3, is raised by the layer's spreading pressure times its van der Waals footprint, and if it's volatile by at most its binding. Any attraction in DFT's layers is left out, unless single atoms gather into islands. A gas with a calculated vapour pressure counts as volatile above 1e-4 Pa, a sharp switch that can itself start or stop the growth. Only this cycle's own layers lend their curves, so another cycle on this face may crowd the same fragment differently. A molecule that may lie on top of the layer takes almost no room, so one that evaporates slowly can pile up past a layer. A metal complex's saddle is raised as its reactants are, and any other by the mean of its two sides. There are no hydrogen bonds between unlike species, so NH3 and H2O are hindered too much. In 5678 of our rev-vdW-DF2 calculations of a fragment or a saddle in a layer of another, made after this rule was chosen, the mean rise was 0.52 eV, and 0.80 eV by this rule, whose mean error was 0.50 eV (77% of the rises' mean size). 40% of those layers were of O, CO, Cl or F, and 75% on pure metals. A full layer can jam, since a step's products need their whole size in it, which can give a false lack of growth. Growth can be very sensitive to those sizes: making one residue 7% smaller cut one cycle's a hundredfold, and giving fragments that differ only in H their own sizes, in place of one, moved some onsets by over 200 K, in several functionals alike. The model also assumes that H crowds only H, that bare metal atoms crowd only each other, that a co-reactant's own O, N, halogen, Si, B, Al or Zn species crowd only each other (but for O beside a halide or oxide precursor), and that all the rest crowd each other. In DFT's layers those groups do crowd each other. The assumption stands in for a real layer's defects and for reactions on top of it, so the groups' amounts can add up to more than a real face holds. One further run has a single group. Where a layer was calculated in two cells, and its lone fragment binds more strongly in the wider one than in the narrower, that gain is left out, as is any smaller repulsion."}, "checks_against_measurements": ["This model missed our pass mark against published processes (70% of each outcome right, and temperatures within 50 K, better than guessing their median and 75% in order). So did an earlier version, whose cases guided its changes. It ran at its own doses, on flat faces, and is fitted to no case, but wasn't built blind to any. Growth counted, self-limited or not, at any temperature that the paper tried, unless one foreign solid stayed favoured. The figures are rev-vdW-DF2's. Its new cases are too few for a pass. Of 6 processes that grew the metal, it grew it in 3, but all of those are just old cases with one more dose. In 6 that grew an oxide or a nitride, it grew no metal, but nothing else either. For 7 precursors, its temperatures of decomposition were a mean 219 K from the published ones (42% of the absolute temperature; +162 K with its sign), or 120 K (23%; +40 K) if their carbon can become graphite, against 85 K for guessing their median. Many of the published ones are only upper bounds, and one is disputed. On the old cases, which are no test of the changes, it grew the metal in 19 of the 24 that did (RPBE in 4, and rev-vdW-DF2 in 2 if every adsorbate crowds every other), and wrongly in 3 of the 11 that didn't. It was off by 78 K (16%; +58 K) in 18 lowest reported temperatures of growth, against 47 K for guessing, and by 267 K (50%; +255 K) in 8 of decomposition, or 126 K (24%; +37 K) with graphite, against 86 K. Temperatures outside 50 to 650 °C count as those ends, and without graphite 9 of the 15 precursors didn't decompose below 650 °C. Most of the processes that grew the metal burn the ligands of Ru, Rh or Ir, and none confirms the model's growth from a chloride, or of a silicide or an aluminide.", "Against the tabulated enthalpies of 26 whole reactions of 12 precursors (halides, carbonyls and RuO₄), for each molecule of precursor, the mean absolute error was 1.57 eV (47% of the mean size) in rev-vdW-DF2, 1.59 (47%) in r²SCAN+rVV10, 1.94 (57%) in optB88-vdW and 1.76 (52%) in RPBE. Every one was too far uphill in every method, so the methods' spread doesn't show this error. VASP repeated three of them in all but RPBE, and was a further 0.05 to 0.36 eV uphill (2% to 13% of the error). In rev-vdW-DF2, 93 differences between them of over 0.3 eV (5.1 on average) were 15% off, and 95% had the right sign. So rev-vdW-DF2 missed our pass mark (0.5 eV and 15%). For 3 that burn two precursors' ligands, the mean absolute error was 5.53 eV (8.9% of the mean size) in rev-vdW-DF2, 4.46 (7.1%) in r²SCAN+rVV10, 5.67 (9.1%) in optB88-vdW and 4.88 (7.8%) in RPBE. So rev-vdW-DF2 missed our pass mark (the same).", "Against 15 barriers of small molecules on Ru, Rh, Ir and NiAl, derived from measurements (three are those of functionals that match molecular beams, one of them RPBE), the mean absolute error was 0.41 eV (46% of the mean size) in rev-vdW-DF2, 0.50 (55%) in r²SCAN+rVV10, 0.35 (39%) in optB88-vdW and 0.16 (18%) in RPBE. On average rev-vdW-DF2 put the 7 from the gas 0.56 eV (77%) too low, the 5 splittings on the surface 0.29 eV (31%) too low and the 3 recombinations 0.28 eV (22%) too high. In rev-vdW-DF2, 29 differences between them of over 0.2 eV (0.87 on average) were 58% off, and 86% had the right sign. So rev-vdW-DF2 missed our pass mark (0.2 eV and 25%, with differences under 50% off and 85% right in sign). RPBE met it. Trends between faces are barely tested. No measured case had a halogen, a precursor or a large ligand, or was on Mo or a silicide.", "Against 9 binding energies of H, O and small molecules on Ru, Rh and Ir, derived from measurements, the mean absolute error was 0.33 eV (29% of the mean size) in rev-vdW-DF2, 0.49 (43%) in r²SCAN+rVV10, 0.33 (29%) in optB88-vdW and 0.29 (25%) in RPBE. In rev-vdW-DF2, all of them were too strong. RPBE's error is mostly that of NH₃ and two alkanes, which it binds too weakly or not at all. In rev-vdW-DF2, 7 differences between them of over 0.2 eV (0.61 on average) were 25% off, and 100% had the right sign. So rev-vdW-DF2 missed our pass mark (0.2 eV and 25%, with differences under 50% off and 85% right in sign). Trends between faces are barely tested. No measured case had a halogen, a precursor or a large ligand, or was on Mo or a compound."], "this_network": {"fragments": 58, "steps": {"with a saddle": 84, "dropped, since a fragment of theirs falls apart by itself": 1}, "layers": 13}, "how_steps_are_given": "Each functional's list is the reaction energy and the barrier (electronic, in eV), and log10 of the rate constant per second at 200, 300 and 400 °C. All are for the bare face, and count from reactants that lie apart, so crowding changes them. A rate is the constant times each reactant's coverage, and a landing's is for one site at its dose's pressure. The bonds and the prefactor are rev-vdW-DF2's, and the prefactor goes with the electronic barrier at 300 °C. The lists of fastest steps rank only scissions, chosen transfers and desorption, and not additions or most other reverse steps, which may be faster.", "cycle": {"simulation": "rev-vdW-DF2's at 275 °C", "outcome": "unlimited growth, with solid C favoured", "its last cycle's balance for each Rh atom, to two figures, without traces but with side reactions, which an endless supply of gas can make huge": "Rh(acac)(CO)2(g) + 21000 Zn(C2H5)2(g) → Rh(s) + 21000 Zn(g) + 0.45 CH2CO(g) + 26000 C2H4(g) + 14000 C2H6(g) + 2000 C2H2(g) + 3.5 CO(g) + 9400 H2(g)", "route": "One closed route along that cycle's net flows, for one unit of Rh. Others run beside it, so its net reaction needn't be the balance. On balance this route takes up no Zn(C2H5)2.", "net": {"reaction": "Rh(acac)(CO)2(g) → Rh(s) + 3/2 C2H2(g) + 4 CO(g) + 2 H2(g)", "electronic energy, and free energy at 200, 300 and 400 °C with each gas at 1 bar, in eV": {"rev-vdW-DF2": [8.03, 2.73, 1.8, 0.86], "r²SCAN+rVV10": [8.67, 3.37, 2.44, 1.5], "optB88-vdW": [7.82, 2.52, 1.59, 0.65], "RPBE": [7.28, 1.98, 1.04, 0.11]}, "agreement": "The functionals agree on the sign at 300 °C, where they differ by up to 1.40 eV, or 82% of its mean size.", "by_other_methods": {"about": "Enthalpy at 298 K, partly from measurement. The gases and the solid's free atoms are in each method, in Gaussians, with rev-vdW-DF2's vibrations. The atoms condense by their elements' measured enthalpies of sublimation (CRC Handbook, 2000), and a compound forms from its elements in rev-vdW-DF2. It has no spin–orbit coupling, whose lowering of a heavy atom would put deposition further downhill. No rate or simulation uses it. Against the tabulated enthalpies of 12 reductions of gaseous halides and oxides by H₂, the mean absolute error was 0.46 eV (20% of the mean size) in ωB97M-V, 0.55 (23%) in ωB97M(2) and 0.35 (15%) in CCSD(T). So ωB97M-V missed our pass mark (0.5 eV and 15%). On the 26 reactions by which the slabs' methods were checked, the mean absolute error was 0.72 eV (21% of the mean size) in ωB97M-V, 0.85 (25%) in ωB97M(2) and 0.32 (9.4%) in CCSD(T). On the 3 that burn ligands, the mean absolute error was 1.68 eV (2.7% of the mean size) in ωB97M-V, 1.68 (2.7%) in ωB97M(2) and 0.32 (2.1%) in CCSD(T) (on the 1 that gave a value). No scored case had Rh or Ir.", "enthalpy_at_25_°C_eV": {"CCSD(T)": 5.59, "ωB97M-V": 5.53, "ωB97M(2)": 6.01}}}, "doses": [{"dose": "Rh(acac)(CO)2", "sum": "Rh(acac)(CO)2(g) → Rh(s) + 3/2 C2H2(g) + 4 CO(g) + 2 H2(g)", "steps": [{"step": "Rh(acac)(CO)2(g) → Rh(acac)(CO)2*", "rev-vdW-DF2": [-3.27, 0.0, 3.7, 3.7, 3.6], "r²SCAN+rVV10": [-3.95, 0.0, 3.7, 3.7, 3.6], "optB88-vdW": [-3.27, 0.0, 3.7, 3.7, 3.6], "RPBE": [-0.67, 0.0, 3.7, 3.1, 2.4]}, {"step": "Rh(acac)(CO)2* → Rh(CH3C(O)CHC(CH2)O)(CO)2* + H*", "rev-vdW-DF2": [-0.44, 0.35, 10.5, 10.9, 11.2], "r²SCAN+rVV10": [-0.55, 0.33, 10.7, 11.1, 11.4], "optB88-vdW": [-0.37, 0.43, 9.6, 10.2, 10.6], "RPBE": [-0.31, 0.42, 9.7, 10.3, 10.7], "bonds_at_the_saddle": "C–H 1.41 Å", "log10_prefactor": 14.0}, {"step": "Rh(CH3C(O)CHC(CH2)O)(CO)2* → Rh(CO)2* + CH3C(O)CHC(CH2)O*", "note": "Its top is the highest of several saddles.", "rev-vdW-DF2": [0.36, 1.0, 3.4, 5.2, 6.5], "r²SCAN+rVV10": [0.27, 1.09, 2.4, 4.4, 5.8], "optB88-vdW": [0.47, 1.01, 3.3, 5.2, 6.5], "RPBE": [0.46, 0.9, 4.5, 6.1, 7.3], "bonds_at_the_saddle": "Rh–O 2.11 Å", "log10_prefactor": 14.0}, {"step": "CH3C(O)CHC(CH2)O* → CH2C(O)CHC(CH2)O* + H*", "rev-vdW-DF2": [-0.4, 0.26, 10.7, 10.9, 11.1], "r²SCAN+rVV10": [-0.52, 0.2, 11.3, 11.4, 11.6], "optB88-vdW": [-0.29, 0.39, 9.3, 9.8, 10.2], "RPBE": [-0.12, 0.52, 7.9, 8.7, 9.2], "bonds_at_the_saddle": "C–H 1.44 Å", "log10_prefactor": 13.2}, {"step": "CH2C(O)CHC(CH2)O* → CH2C(O)CHC(CH)O* + H*", "rev-vdW-DF2": [0.54, 1.13, 3.2, 5.1, 6.4], "r²SCAN+rVV10": [0.63, 1.24, 2.0, 4.1, 5.5], "optB88-vdW": [0.62, 1.2, 2.4, 4.4, 5.8], "RPBE": [0.38, 0.99, 4.7, 6.3, 7.4], "bonds_at_the_saddle": "C–H 1.58 Å", "log10_prefactor": 15.0}, {"step": "CH2C(O)CHC(CH)O* → CH2C(O)CHCO* + CH*", "rev-vdW-DF2": [-0.68, 0.52, 7.8, 8.7, 9.4], "r²SCAN+rVV10": [-0.86, 0.52, 7.8, 8.7, 9.4], "optB88-vdW": [-0.59, 0.6, 7.0, 8.1, 8.8], "RPBE": [-0.45, 0.65, 6.4, 7.6, 8.4], "bonds_at_the_saddle": "C–C 1.82 Å", "log10_prefactor": 13.3}, {"step": "CH2C(O)CHCO* → CH2C(CH)O* + CO*", "rev-vdW-DF2": [-0.26, 0.82, 5.4, 6.9, 7.9], "r²SCAN+rVV10": [-0.28, 0.91, 4.4, 6.1, 7.3], "optB88-vdW": [-0.23, 0.81, 5.5, 7.0, 8.0], "RPBE": [-0.44, 0.6, 7.7, 8.8, 9.6], "bonds_at_the_saddle": "C–C 1.83 Å", "log10_prefactor": 14.1}, {"step": "CH2C(CH)O* → CH2C(C)O* + H*", "rev-vdW-DF2": [-0.1, 0.45, 10.3, 10.9, 11.4], "r²SCAN+rVV10": [-0.17, 0.56, 9.1, 10.0, 10.6], "optB88-vdW": [-0.02, 0.47, 10.1, 10.8, 11.3], "RPBE": [-0.04, 0.23, 12.6, 12.9, 13.1], "bonds_at_the_saddle": "C–H 1.55 Å", "log10_prefactor": 14.9}, {"step": "Rh(CO)2* → Rh(CO)* + CO*", "rev-vdW-DF2": [0.16, 0.29, 10.0, 10.6, 11.0], "r²SCAN+rVV10": [0.25, 0.35, 9.4, 10.1, 10.5], "optB88-vdW": [0.13, 0.24, 10.6, 11.0, 11.4], "RPBE": [0.0, 0.12, 11.8, 12.0, 12.2], "bonds_at_the_saddle": "Rh–O 3.14 Å", "log10_prefactor": 13.1}, {"step": "CH2C(C)O* → CH2CO* + C*", "rev-vdW-DF2": [-0.29, 0.55, 8.4, 9.3, 10.0], "r²SCAN+rVV10": [-0.39, 0.65, 7.3, 8.5, 9.3], "optB88-vdW": [-0.27, 0.54, 8.5, 9.4, 10.1], "RPBE": [-0.27, 0.39, 10.1, 10.8, 11.2], "bonds_at_the_saddle": "C–C 1.99 Å", "log10_prefactor": 14.2}, {"step": "CH2CO* → CHCO* + H*", "rev-vdW-DF2": [-0.17, 0.5, 9.6, 10.3, 10.8], "r²SCAN+rVV10": [-0.14, 0.56, 8.9, 9.7, 10.3], "optB88-vdW": [-0.12, 0.55, 9.0, 9.8, 10.4], "RPBE": [-0.26, 0.4, 10.6, 11.2, 11.6], "bonds_at_the_saddle": "C–H 1.54 Å", "log10_prefactor": 14.7}, {"step": "CHCO* → CO* + CH*", "rev-vdW-DF2": [-1.19, 0.24, 11.0, 11.4, 11.7], "r²SCAN+rVV10": [-1.33, 0.2, 11.4, 11.8, 12.0], "optB88-vdW": [-1.13, 0.32, 10.1, 10.7, 11.0], "RPBE": [-1.11, 0.31, 10.2, 10.8, 11.1], "bonds_at_the_saddle": "C–C 1.59 Å", "log10_prefactor": 13.5}, {"step": "Rh(CO)* → Rh* + CO*", "rev-vdW-DF2": [0.14, 0.35, 9.2, 9.9, 10.3], "r²SCAN+rVV10": [0.17, 0.31, 9.6, 10.2, 10.6], "optB88-vdW": [0.18, 0.34, 9.3, 9.9, 10.4], "RPBE": [0.25, 0.42, 8.5, 9.3, 9.8], "bonds_at_the_saddle": "Rh–C 2.54 Å", "log10_prefactor": 12.9}, {"step": "CO* → CO(g)", "times": "4", "rev-vdW-DF2": [2.1, 2.1, -5.7, -1.9, 0.7], "r²SCAN+rVV10": [2.3, 2.3, -7.8, -3.7, -0.8], "optB88-vdW": [2.0, 2.0, -4.6, -1.0, 1.5], "RPBE": [1.58, 1.58, -0.2, 2.7, 4.6], "log10_prefactor": 16.6}, {"step": "C* + H* → CH*", "rev-vdW-DF2": [-0.28, 0.74, 5.5, 6.9, 7.8], "r²SCAN+rVV10": [-0.17, 0.82, 4.7, 6.2, 7.3], "optB88-vdW": [-0.35, 0.74, 5.5, 6.9, 7.9], "RPBE": [-0.37, 0.73, 5.6, 7.0, 8.0], "bonds_at_the_saddle": "C–H 1.61 Å", "log10_prefactor": 13.4}, {"step": "2 CH* → C2H2*", "times": "3/2", "rev-vdW-DF2": [0.46, 1.14, 0.6, 2.8, 4.3], "r²SCAN+rVV10": [0.57, 1.21, -0.1, 2.1, 3.7], "optB88-vdW": [0.4, 1.13, 0.7, 2.9, 4.4], "RPBE": [0.4, 1.13, 0.8, 2.9, 4.4], "bonds_at_the_saddle": "C–C 2.31 Å", "log10_prefactor": 12.8}, {"step": "C2H2* → C2H2(g)", "times": "3/2", "rev-vdW-DF2": [2.86, 2.86, -13.0, -7.8, -4.2], "r²SCAN+rVV10": [3.15, 3.15, -16.1, -10.4, -6.4], "optB88-vdW": [2.71, 2.71, -11.5, -6.6, -3.1], "RPBE": [2.1, 2.1, -5.0, -1.2, 1.5], "log10_prefactor": 17.3}, {"step": "2 H* → H2*, with no saddle by assumption", "times": "2", "note": "Many starts of H2* fell apart as they relaxed on the learned potential PET-MAD, so the simulation lets it split and rejoin with no saddle, beside any path that has one. DFT didn't test that.", "reaction_energy_eV": {"rev-vdW-DF2": 0.57, "r²SCAN+rVV10": 0.62, "optB88-vdW": 0.53, "RPBE": 0.53}}, {"step": "H2* → H2(g)", "times": "2", "rev-vdW-DF2": [0.47, 0.47, 9.4, 10.2, 10.7], "r²SCAN+rVV10": [0.65, 0.65, 7.4, 8.6, 9.3], "optB88-vdW": [0.39, 0.39, 10.3, 10.9, 11.3], "RPBE": [0.22, 0.22, 12.0, 12.3, 12.6], "log10_prefactor": 14.3}, {"step": "Rh* → Rh(s)", "reaction_energy_eV": {"rev-vdW-DF2": -1.55, "r²SCAN+rVV10": -1.62, "optB88-vdW": -1.47, "RPBE": -1.36}}]}]}, "competing_reactions": {"fastest_steps_of_each_reactant_and_ligand": {"Rh(acac)(CO)2*": [{"step": "Rh(acac)(CO)2* → Rh(acac)(CO)* + CO*", "rev-vdW-DF2": [-0.12, 0.24, 10.6, 11.0, 11.3], "r²SCAN+rVV10": [-0.1, 0.23, 10.6, 11.1, 11.4], "optB88-vdW": [-0.08, 0.25, 10.5, 10.9, 11.3], "RPBE": [-0.17, 0.24, 10.6, 11.0, 11.3], "bonds_at_the_saddle": "Rh–C 2.66 Å", "log10_prefactor": 13.1}, {"step": "Rh(acac)(CO)2* → Rh(CH3C(O)CHC(CH2)O)(CO)2* + H*", "values": "as above"}, {"step": "Rh(acac)(CO)2* → Rh(CO)2* + acac*", "note": "Its top is the highest of several saddles.", "rev-vdW-DF2": [0.21, 0.96, 3.4, 5.1, 6.4], "r²SCAN+rVV10": [0.13, 0.95, 3.4, 5.2, 6.4], "optB88-vdW": [0.35, 0.98, 3.1, 4.9, 6.2], "RPBE": [0.41, 0.9, 4.0, 5.6, 6.8], "bonds_at_the_saddle": "Rh–O 2.63 Å", "log10_prefactor": 13.6}, {"step": "Rh(acac)(CO)2* → Rh(acac)(CO)2(g)", "rev-vdW-DF2": [3.27, 3.27, -15.3, -9.2, -5.0], "r²SCAN+rVV10": [3.95, 3.95, -22.5, -15.2, -10.1], "optB88-vdW": [3.27, 3.27, -15.3, -9.3, -5.0], "RPBE": [0.67, 0.67, 12.4, 13.1, 13.1], "log10_prefactor": 19.5}], "acac*": [{"step": "acac* → CH3C(O)CHC(CH2)O* + H*", "rev-vdW-DF2": [-0.29, 0.39, 10.5, 11.1, 11.4], "r²SCAN+rVV10": [-0.41, 0.32, 11.2, 11.6, 11.9], "optB88-vdW": [-0.25, 0.46, 9.8, 10.4, 10.9], "RPBE": [-0.26, 0.43, 10.1, 10.7, 11.2], "bonds_at_the_saddle": "C–H 1.42 Å", "log10_prefactor": 14.5}], "CO*": [{"step": "CO* → CO(g)", "values": "as above"}, {"step": "CO* → C* + O*", "rev-vdW-DF2": [0.96, 2.8, -16.9, -11.8, -8.2], "r²SCAN+rVV10": [0.79, 2.83, -17.2, -12.1, -8.4], "optB88-vdW": [1.0, 2.84, -17.4, -12.2, -8.5], "RPBE": [1.24, 3.04, -19.5, -13.9, -10.0], "bonds_at_the_saddle": "C–O 1.86 Å", "log10_prefactor": 12.8}], "C2H5*": [{"step": "C2H5* → CH3CH* + H*", "rev-vdW-DF2": [-0.36, 0.3, 10.5, 10.8, 11.1], "r²SCAN+rVV10": [-0.46, 0.25, 11.0, 11.2, 11.4], "optB88-vdW": [-0.18, 0.41, 9.3, 9.9, 10.3], "RPBE": [-0.21, 0.45, 8.9, 9.5, 10.0], "bonds_at_the_saddle": "C–H 1.58 Å", "log10_prefactor": 13.5}, {"step": "C2H5* → C2H4* + H*", "rev-vdW-DF2": [-0.37, 0.36, 9.6, 10.1, 10.5], "r²SCAN+rVV10": [-0.46, 0.32, 10.0, 10.4, 10.8], "optB88-vdW": [-0.28, 0.48, 8.4, 9.1, 9.6], "RPBE": [-0.21, 0.51, 8.0, 8.8, 9.4], "bonds_at_the_saddle": "C–H 1.33 Å", "log10_prefactor": 13.3}, {"step": "C2H5* → CH2* + CH3*", "rev-vdW-DF2": [0.04, 0.98, 3.4, 5.0, 6.2], "r²SCAN+rVV10": [-0.12, 0.97, 3.5, 5.2, 6.3], "optB88-vdW": [0.26, 1.12, 1.9, 3.8, 5.1], "RPBE": [0.4, 1.2, 1.0, 3.1, 4.5], "bonds_at_the_saddle": "C–C 1.99 Å", "log10_prefactor": 13.6}]}, "the_precursor_alone": {"about": "One dose and purge of the precursor on the clean face at 400 °C, in rev-vdW-DF2's simulation.", "gases_given_off_less_taken_up_per_nm2": {"CO(g)": 180, "H2(g)": 93, "C2H2(g)": 57, "Rh(acac)(CO)2(g)": -51, "CH2CO(g)": 30}, "left_on_each_nm2": {"C2*": 4.8, "C*": 1.1, "CHC*": 0.07}, "one_of_its_routes": "Rh(acac)(CO)2(g) → Rh(s) + CH2CO(g) + C2H2(g) + 3 CO(g) + 3/2 H2(g)", "steps": [{"step": "Rh(acac)(CO)2(g) → Rh(acac)(CO)2*", "values": "as above"}, {"step": "Rh(acac)(CO)2* → Rh(CH3C(O)CHC(CH2)O)(CO)2* + H*", "values": "as above"}, {"step": "Rh(CH3C(O)CHC(CH2)O)(CO)2* → Rh(CO)2* + CH3C(O)CHC(CH2)O*", "values": "as above"}, {"step": "CH3C(O)CHC(CH2)O* → CH2C(O)CHC(CH2)O* + H*", "values": "as above"}, {"step": "CH2C(O)CHC(CH2)O* → CH2C(O)CHC(CH)O* + H*", "values": "as above"}, {"step": "CH2C(O)CHC(CH)O* → CH2C(O)CHCO* + CH*", "values": "as above"}, {"step": "CH2C(O)CHCO* → CH2C(CH)O* + CO*", "values": "as above"}, {"step": "CH2C(CH)O* → CH2C(C)O* + H*", "values": "as above"}, {"step": "Rh(CO)2* → Rh(CO)* + CO*", "values": "as above"}, {"step": "CH2C(C)O* → CH2CO* + C*", "values": "as above"}, {"step": "CH2CO* → CH2CO(g)", "rev-vdW-DF2": [1.78, 1.78, -0.5, 2.7, 4.9], "r²SCAN+rVV10": [2.08, 2.08, -3.7, 0.0, 2.6], "optB88-vdW": [1.71, 1.71, 0.2, 3.3, 5.4], "RPBE": [0.81, 0.81, 9.8, 11.2, 12.1], "log10_prefactor": 18.3}, {"step": "Rh(CO)* → Rh* + CO*", "values": "as above"}, {"step": "CO* → CO(g)", "times": "3", "values": "as above"}, {"step": "C* + H* → CH*", "values": "as above"}, {"step": "2 CH* → C2H2*", "values": "as above"}, {"step": "C2H2* → C2H2(g)", "values": "as above"}, {"step": "2 H* → H2*", "times": "3/2", "rev-vdW-DF2": [0.57, 0.59, 7.6, 8.9, 9.8], "r²SCAN+rVV10": [0.62, 0.63, 7.1, 8.5, 9.4], "optB88-vdW": [0.53, 0.57, 8.1, 9.3, 10.1], "RPBE": [0.53, 0.55, 8.1, 9.3, 10.1], "bonds_at_the_saddle": "H–H 1.17 Å", "log10_prefactor": 14.1}, {"step": "H2* → H2(g)", "times": "3/2", "values": "as above"}, {"step": "Rh* → Rh(s)", "values": "as above"}]}, "by_thermodynamics": {"about": "Each reactant's most favourable overall reaction by itself or with the film, whatever its rate, among the calculated solids and this network's gases, by rev-vdW-DF2's free energy at 300 °C.", "Rh(acac)(CO)2": {"reaction": "Rh(acac)(CO)2(g) → Rh(s) + 13/4 C(s) + 2 CO2(g) + 7/4 CH4(g)", "electronic energy, and free energy at 200, 300 and 400 °C with each gas at 1 bar, in eV": {"rev-vdW-DF2": [-2.56, -4.16, -4.47, -4.76], "r²SCAN+rVV10": [-2.56, -4.16, -4.46, -4.75], "optB88-vdW": [-2.48, -4.07, -4.38, -4.67], "RPBE": [-2.2, -3.8, -4.1, -4.4]}, "agreement": "The functionals agree on the sign at 300 °C, where they differ by up to 0.37 eV, or 9% of its mean size."}, "Zn(C2H5)2": {"reaction": "Rh(s) + Zn(C2H5)2(g) → RhZn(s) + 3/2 C(s) + 5/2 CH4(g)", "electronic energy, and free energy at 200, 300 and 400 °C with each gas at 1 bar, in eV": {"rev-vdW-DF2": [-3.01, -3.75, -3.89, -4.02], "r²SCAN+rVV10": [-3.35, -4.09, -4.23, -4.36], "optB88-vdW": [-3.02, -3.77, -3.9, -4.03], "RPBE": [-2.58, -3.32, -3.46, -3.59]}, "agreement": "The functionals agree on the sign at 300 °C, where they differ by up to 0.77 eV, or 20% of its mean size."}}, "decomposition_in_the_gas": {"method": "Single points in Gaussian bases in our DFT code, on PBE0-D3(BJ) structures, for the single steps that a search with the learned potential OrbMol-v2 found likeliest. Saddles have transition-state theory's rates, and bonds that break without one a ceiling, from rejoining at every collision. The rates are for 10 Pa of the vapour in 100 Pa of N2, and are forward ones alone, so less is lost where the products rejoin. Surfaces, chains and routes of several steps aren't counted, and can be far faster. Against 5 measured rates of silanes' and aluminium alkyls' eliminations at high pressure, the rates were off by a mean factor of 18.1 in ωB97M-V, 19.8 in PBE0-D3(BJ) and 86.0 in r²SCAN-D4. As free-energy barriers, in ωB97M-V, 8 differences between them of over 0.2 eV (0.68 on average) were 29% off, and 100% had the right sign. So ωB97M-V missed our pass mark (tenfold, with differences under 50% off and 85% right in sign). No transition metal's rate was checked, nor the slowing at low pressure. These rates aren't in the simulation.", "Rh(acac)(CO)2": {"no_result": "It isn't given here."}, "Zn(C2H5)2": {"fastest_at_400_°C": "Zn(C2H5)2 → Zn(C2H5) + C2H5", "doubts": ["The total lacks Zn(C2H5)2 → Zn(CH3CH) + C2H6, which has no rate but may be faster."], "log10 of a ceiling on the calculated channels' forward rate per second at 200, 300 and 400 °C": {"ωB97M-V": [-8.5, -4.7, -1.7], "PBE0-D3(BJ)": [-8.0, -4.0, -0.7], "r²SCAN-D4": [-6.4, -2.9, 0.0], "ωB97M(2)": [-8.7, -5.0, -2.1], "CCSD(T)": [-8.4, -4.7, -2.1]}}}}, "simulated_growth": {"about": "Simulated every 25 °C. Growth is the metal's atoms a nm² in the last cycle, and counts from 0.15. It's unlimited, as in chemical vapour deposition, if it's over 30 or if a dose of the precursor by itself still deposits over a quarter as much after 200 to 1,900 s of it, on the shared steps, which lack any traps or routes that this cycle's add. That deposit may then still be changing, by tenfold or more. What one reactant deposits otherwise is named at about that share, and etching is a net loss of the metal. Such rates assume an endless supply of gas. Self-limited growth needn't be saturated, since the cycle may clear the residues that stop a reactant by itself. A window is where growth is self-limited, the metal's share of the deposit is within 9 at.% of the film's, the precursor doesn't go on depositing with its residues, and no foreign solid is named. One is named only if it's favoured at the end of every dose (in unlimited growth, of the precursor's), among the elements and the incomplete set of compounds, nearly all binary, that were calculated. The face also has to hold over one atom a nm² of each of its foreign elements, even if only in whole ligands, so a solid may be favoured within a window too. Of several, the one that gains most for each of its atoms is named, though another may be more stable. All four functionals put every checked deposition from a halide, a carbonyl or RuO4 too far uphill, by about half of its enthalpy's mean size, so a lack of growth, or etching, may be false even where they agree.", "doubt": "The precursor's carbon has no sink in the model's main runs, so any that stays shuts the face, and limits the growth by assumption. A lack of deposition by the precursor alone, or a window's upper end, is therefore no sign that it's stable. In the other limit, if its carbon can also become graphite with no barrier, which may be too easy, the precursor alone first goes on depositing at 150 °C in rev-vdW-DF2. Only bare C atoms and chains become graphite, so any other fragments can jam the face, and delay that by over 100 K. Zn leaves as fast as its vapour pressure in the model allows at 50 °C in rev-vdW-DF2; 200 to 650 °C in r²SCAN+rVV10. That rate is an upper bound, and the pressure can be several powers of ten off, so any etching, onset or end of growth there is unsure. Near or below the simulated amounts of CHC*, DFT's layers rebuild the face or react, so their saturation is unsure, and a real face may go on reacting.", "rev-vdW-DF2": {"outcomes": {"50 to 250 °C": "no growth of Rh, with solid C favoured", "275 to 650 °C": "unlimited growth, with solid C favoured"}, "°C": [100, 150, 200, 250, 300, 350, 400], "Rh in a cycle": [0, 0, 0, 0.12, 1.9, 12, 47], "Rh from the precursor alone, with no sink for its carbon": [0.0079, 0, 0.009, 0.26, 1.7, 11, 47], "Rh from the precursor alone, if its residues can form solids, and its carbon graphite, with no barrier": [0.013, 1.1, 26, 460, 4900, 30000, 100000], "still_changing_in_the_last_cycle": "50 °C", "C left in broken ligands by its first dose": [5.2, 6.8, 14, 12, 11, 11, 11], "at_250_°C_where_the_cycles_give_no_growth": {"left_on_each_nm2": {"Zn*": 16, "CHC*": 3.5, "CH3C*": 1.6, "CH*": 1.5}, "most_limiting_step": "C2H2* → C2H2(g), in the dose and purge of Zn(C2H5)2. Its barrier on the bare face is 2.86 eV. Made ten times faster both ways, it raises the growth a few cycles later from 0.12 to 1.4, the most of 26 tried that pile up no residue. Over the last 20 of 200 more cycles the mean growth is 1.4 with that haste, and 0.12 without."}}, "r²SCAN+rVV10": {"outcomes": {"50 to 100 °C": "no growth of Rh, with solid C favoured", "125 °C": "no growth of Rh, with solid C favoured; the co-reactant by itself, from the clean face, goes on depositing its own metal", "150 to 275 °C": "the cycles deposit an excess of the co-reactant's metal, with solid C favoured; the co-reactant by itself, from the clean face, goes on depositing its own metal", "300 to 625 °C": "unlimited growth, off the film's composition, with solid C favoured; the co-reactant by itself, from the clean face, goes on depositing its own metal", "650 °C": "unlimited growth, with solid C favoured"}, "°C": [100, 150, 200, 250, 300, 350, 400], "Rh in a cycle": [0, 0, 0, 0, 0.46, 2.5, 14], "Zn in a cycle": [0.059, 2.7, 53, 630, 5200, 31000, 140000], "Rh from the precursor alone, with no sink for its carbon": [0, 0.029, 0, 0.042, 0.4, 2.4, 14], "Rh from the precursor alone, if its residues can form solids, and its carbon graphite, with no barrier": [0.0082, 0.077, 3.3, 69, 860, 7000, 40000], "atoms from Zn(C2H5)2 alone, in one dose after a long exposure of the clean face": [0.053, 2.6, 52, 630, 5200, 31000, 140000], "still_changing_in_the_last_cycle": "50 to 75 °C", "C left in broken ligands by its first dose": [8.6, 6.2, 9.4, 14, 12, 12, 12], "at_125_°C_where_the_cycles_give_no_growth": {"left_on_each_nm2": {"Zn*": 16, "CH3C*": 5.7, "Zn(C2H5)*": 4.3, "CH2C(O)CHC(CH2)O*": 1.4}}}, "optB88-vdW": {"outcomes": {"50 to 225 °C": "no growth of Rh, with solid C favoured", "250 to 650 °C": "unlimited growth, with solid C favoured"}, "°C": [100, 150, 200, 250, 300, 350, 400], "Rh in a cycle": [0, 0, 0, 2.3, 22, 140, 510], "Rh from the precursor alone, with no sink for its carbon": [0.021, 0, 0.16, 2.5, 22, 140, 510], "Rh from the precursor alone, if its residues can form solids, and its carbon graphite, with no barrier": [0.02, 2.9, 15, 160, 2500, 26000, 120000], "C left in broken ligands by its first dose": [9.2, 9.7, 15, 12, 11, 10, 10], "at_225_°C_where_the_cycles_give_no_growth": {"left_on_each_nm2": {"Zn*": 16, "CH3C*": 6.1, "CHC*": 0.8, "Zn(C2H5)*": 0.64}, "most_limiting_step": "C2H2* → C2H2(g), in the dose and purge of Zn(C2H5)2. Its barrier on the bare face is 2.71 eV. Made ten times faster both ways, it raises the growth a few cycles later from 0.051 to 1.8, the most of 28 tried that pile up no residue. Over the last 20 of 200 more cycles the mean growth is 1.8 with that haste, and 0.051 without."}}, "RPBE": {"outcomes": {"50 to 650 °C": "no growth of Rh, with solid C favoured"}, "°C": [100, 150, 200, 250, 300, 350, 400], "Rh in a cycle": [0, 0, 0, 0, 0, 0, 0], "Rh from the precursor alone, with no sink for its carbon": [0.0064, 0, 0, 0, 0, 0, 0], "Rh from the precursor alone, if its residues can form solids, and its carbon graphite, with no barrier": [0.021, 0.55, 3.9, 23, 150, 210, 120], "C left in broken ligands by its first dose": [1.8, 1.8, 2.5, 3.0, 2.8, 2.6, 2.5], "at_400_°C_where_the_cycles_give_no_growth": {"left_on_each_nm2": {"C*": 3.5, "C2*": 0.7}, "most_limiting_step": "Rh(acac)(CO)2* → Rh(CH3C(O)CHC(CH2)O)(CO)2* + H*, in the dose and purge of Rh(acac)(CO)2. Its barrier on the bare face is 0.42 eV. Made ten times faster both ways, it raises the growth a few cycles later from 0.00023 to 0.0015, the most of 42 tried that pile up no residue. Over the last 20 of 200 more cycles the mean growth is 0.0015 with that haste, and 0.00023 without."}}, "rev-vdW-DF2, if every adsorbate crowds every other": {"50 to 225 °C": "no growth of Rh, with solid C favoured", "250 to 650 °C": "unlimited growth, with solid C favoured"}}, "one_simulated_cycle": {"about": "Cycle 3 of rev-vdW-DF2's simulation at 275 °C, on each nm². Only the largest amounts are given.", "doses": [{"dose": "Rh(acac)(CO)2", "gases_given_off_less_taken_up": {"CO(g)": 2.7, "H2(g)": 1.7, "C2H2(g)": 0.92, "Rh(acac)(CO)2(g)": -0.76, "CH2CO(g)": 0.34, "Zn(g)": 0.066}, "left_after_its_purge": {"Zn*": 16, "CHC*": 3.3, "C2*": 1.8, "CH*": 1.1, "C*": 0.17}}, {"dose": "Zn(C2H5)2", "gases_given_off_less_taken_up": {"C2H4(g)": 20000, "Zn(C2H5)2(g)": -16000, "Zn(g)": 16000, "C2H6(g)": 10000, "H2(g)": 7200, "C2H2(g)": 1600}, "left_after_its_purge": {"Zn*": 16, "CHC*": 3.5, "C2*": 1.4, "CH*": 1.4, "C*": 0.15, "CH3C*": 0.052}}]}, "simulated_window_up_to_400_°C": {"rev-vdW-DF2": "none", "r²SCAN+rVV10": "none", "optB88-vdW": "none", "RPBE": "none", "agreement": "No functional has one.", "rev-vdW-DF2, if every adsorbate crowds every other": "none"}}